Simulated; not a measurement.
{"formula": "CdZnS2", "space_group": "Cm", "property": "electric field gradients and quadrupole couplings", "method": {"name": "r²SCAN", "program": "dft", "known_error": "In our tests on 74 crystals, 83 quadrupole couplings of various elements lay typically 10% from the measured ones, and within 25% four times in five, though small ones can be far off."}, "notes": ["The gradients are for atoms at rest. Vzz is the tensor's principal value of largest size. A coupling is the size of eQVzz/h, for the isotope's tabulated quadrupole moment Q (Stone, IAEA, INDC(NDS)-0833, 2021). A site's number counts its element's sites in the structure's order.", "The remaining notes are on the crystal's structure and ground state.", "The gap in r²SCAN is typically 20 to 30% too narrow, by our tests."], "caution": "Some of these results are doubtful; see the notes after them.", "structure": {"cell": {"a": 13.169, "b": 3.954, "c": 6.942, "beta": 99.64}, "sites": [["Cd", "2a", 0, 0, 0], ["Cd", "2a", 0.2431, 0, 0.7322], ["Zn", "2a", 0.4918, 0, 0.4828], ["Zn", "2a", 0.7483, 0, 0.245], ["S", "2a", 0.1955, 0, 0.0718], ["S", "2a", 0.4381, 0, 0.7856], ["S", "2a", 0.6717, 0, 0.5258], ["S", "2a", 0.9286, 0, 0.3181]], "relaxed_in": "r²SCAN", "starting_structure": "a calculated one from the Alexandria database"}, "values": {"sites": {"Cd1": {"Vzz_1e21_V_per_m2": -1.99, "asymmetry": 0.65}, "Cd2": {"Vzz_1e21_V_per_m2": -3.11, "asymmetry": 0.11}, "Zn1": {"Vzz_1e21_V_per_m2": 0.71, "asymmetry": 0.74, "Vzz_axis": "at 60° to its shortest bond (to S)", "isotope": "67Zn", "quadrupole_coupling_size_MHz": 2.09, "highest_NQR_line_MHz": 0.579}, "Zn2": {"Vzz_1e21_V_per_m2": 1.14, "asymmetry": 0.64, "Vzz_axis": "at 54° to its shortest bond (to S)", "isotope": "67Zn", "quadrupole_coupling_size_MHz": 3.37, "highest_NQR_line_MHz": 0.948}, "S1": {"Vzz_1e21_V_per_m2": -1.15, "asymmetry": 0.78, "isotope": "33S", "quadrupole_coupling_size_MHz": 1.93, "highest_NQR_line_MHz": 1.06}, "S2": {"Vzz_1e21_V_per_m2": -1.68, "asymmetry": 0.93, "isotope": "33S", "quadrupole_coupling_size_MHz": 2.82, "highest_NQR_line_MHz": 1.6}, "S3": {"Vzz_1e21_V_per_m2": -1.73, "asymmetry": 0.29, "isotope": "33S", "quadrupole_coupling_size_MHz": 2.91, "highest_NQR_line_MHz": 1.48}, "S4": {"Vzz_1e21_V_per_m2": -1.01, "asymmetry": 0.79, "isotope": "33S", "quadrupole_coupling_size_MHz": 1.69, "highest_NQR_line_MHz": 0.931}}}, "ground_state": {"method": "r²SCAN", "program": "dft", "energy_above_hull_meV_per_atom": 14, "magnetic_order": "none"}, "notes_on_the_results": {"notes": ["Where the asymmetry is near 1, Vzz's sign and axis say little.", "The remaining notes are on the crystal's structure and ground state.", "Another structure of this formula, one built by analogy in space group I-42d, lies 6 meV per atom below the crystal."]}, "run_times": {"this_property": ["r²SCAN single point with electric field gradients (8 atoms, 225 k-points): 18 s on 4 vCPUs (AMD EPYC)."]}}